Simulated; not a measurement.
{"guest": "H", "face": "Al₃Ti(110)", "about": "H on the face and between the atoms under it. That bears on whether it gathers at the face of a growing film of Al3Ti, or is buried in it. The face was cut from the crystal with a = 3.83, c = 8.61 Å, with Al outermost.", "coverage": "7 H atoms in the cell, or 10.0 on each nm². One goes under the face while the others stay on their sites.", "method": "Plane-wave PAW DFT in VASP 6.6.1, with its usual datasets at 450 eV. rev-vdW-DF2 made the structures, from the proposals of the learned potential PET-MAD. RPBE, BEEF-vdW and r²SCAN+rVV10 are single points on those, with all lengths scaled to each one's own lattice. The face is an ideal one, in a small cell with no other defect, and energies are electronic unless they say otherwise. The slab is Al42Ti12, 10.8 Å thick with its lowest 18 atoms held, in a cell of 0.70 nm² by 24.3 Å. Its k-mesh is 3×3 for structures and 4×4 shifted for energies, which are extrapolated from a Gaussian smearing of 0.2 eV, and have a dipole correction. The slab's runs have no spin, and each state was tested for a magnet from one start in rev-vdW-DF2. Against rev-vdW-DF2's, lengths are +1.0% in RPBE, +0.1% in BEEF-vdW, -0.4% in r²SCAN+rVV10. A depth is measured from the surface that a ball of radius 4 Å traces as it rolls over the film's nuclei. An atom is on the face where that is negative, shallow down to 2.15 Å, and deep from there to 5 Å.", "search": "PET-MAD relaxed 64 layers on the lone atom's sites, and DFT 3 of them. The layer is the lowest whose atoms all stay apart and on the face. The atom that goes under is PET-MAD's most weakly bound, among those whose removal moves no other by over 0.9 Å, if there are any. PET-MAD relaxed 480 starts of that atom, on the face and under it, and found 72 minima that leave the other atoms on their sites. DFT relaxed the lowest few of each zone, and also started in up to three shallow holes where PET-MAD has no minimum. A zone's state is the lowest that ended there. Any structure in which whole planes of the film had slid was set aside, even if lower, since these values are for the unfaulted film. PET-MAD then tried 96 bands between near minima, and 48 pushes of the atom. A top is the highest saddle that DFT converged on the lowest route that was found between two states, and was followed down on both sides. A route may begin at any site on the face whose depth is less than −0.8 Å, since moves along the face are taken to be easier. A lower state or route may exist, and a hop this near the face needn't have the bulk's barrier.", "known_errors": ["Our check against measurements, mostly quoted ones, had only lone atoms in pure metals, with no halogen and only two on a lattice site. It added the interstitials' zero-point energies. For the deepest H's energy against the enthalpy of solution in the bulk, in 14 cases (H), rev-vdW-DF2 was off by a mean 0.11 eV (24% of their mean size), and by 21% in the changes between them, which met our mark. The first figure is 42% in RPBE, 52% in BEEF-vdW and 23% in r²SCAN+rVV10. For the face's state against the deepest, beside the enthalpy of segregation, in 15 cases (C, S, Si and H), rev-vdW-DF2 was off by a mean 0.29 eV (23% of their mean size), and by 56% in the changes between them, which missed our mark. The first figure is 25% in RPBE, 25% in BEEF-vdW and 30% in r²SCAN+rVV10. Those on a lattice site were off by 0.70 eV (50%) and 0.75 eV (79%), against measurements that we had marked beforehand as weak.", "For the barriers against measured ones, most of which are of diffusion in the bulk and were set beside the inner hop's, in 15 cases (C, H, N and O), rev-vdW-DF2 was off by a mean 0.24 eV (18% of their mean size), and by 34% in the changes between them, which missed our mark. The first figure is 17% in RPBE, 19% in BEEF-vdW and 19% in r²SCAN+rVV10.", "In random samples, the differences between a case's states and tops moved by a mean 0.01 eV (1% of their mean size) and at most 0.10 eV, in 174 cases, with two more k-points each way in rev-vdW-DF2. Lone atoms' formation energies then moved by a mean 0.01 eV (1% of their mean size) and at most 0.14 eV, in 171 cases. The Bader charges' grid wasn't tested.", "Our DFT code, a second code with its own datasets, differed on the energies between states and tops by a mean 0.02 eV (1% of their mean size) and at most 0.14 eV, in 122 cases, and in r²SCAN+rVV10 by a mean 0.02 eV (1% of their mean size) and at most 0.15 eV, in 122 cases. It didn't repeat the formation energies.", "On lattice sites, a larger slab moved those differences in rev-vdW-DF2 by a mean 0.11 eV (13% of their mean size) and at most 0.53 eV, in 18 cases, and the formation energies by a mean 0.09 eV (5% of their mean size) and at most 0.59 eV, in 20 cases.", "Between the atoms, a larger slab moved those differences in rev-vdW-DF2 by a mean 0.08 eV (4% of their mean size) and at most 0.37 eV, in 9 cases, and the formation energies by a mean 0.05 eV (4% of their mean size) and at most 0.20 eV, in 9 cases.", "With three times the starts, on the same potential, 1 of 119 states and 1 of 15 tops were new or over 0.05 eV lower."], "states": {"on the face": {"mean_formation_energy_eV": {"from": "½ H2, in the gas", "rev-vdW-DF2": -0.1, "RPBE": 0.04, "BEEF-vdW": 0.02, "r²SCAN+rVV10": -0.12, "range": "0.16 eV, of values near zero", "signs": "differ"}, "in_rev-vdW-DF2": {"depth_Å": -0.64, "height_over_the_clean_face's_outermost_atoms_Å": 0.09, "nearest_neighbours_Å": {"Al": [1.8, 2.09], "Ti": [1.9]}, "nearest_other_guest_Å": 2.61, "bader_charge_e": -0.79, "largest_move_of_a_film_atom_Å": 0.29, "strain_energy_of_the_film_without_its_guests_on_the_structures_mesh_eV": 0.59, "wavenumbers_cm-1": "496 908 1188", "it_and_its_neighbours_Å": "H 0.00 0.00 0.09; Al 0.77 -1.63 0.13; Ti 0.89 1.03 -1.24; Al -1.55 -0.15 -1.31; H -3.89 2.73 0.39; H 2.05 -1.12 1.30; H 2.49 3.68 1.13; H 2.31 1.22 0.03; H -2.16 1.35 1.19; H -3.51 -2.13 0.38"}}, "shallow": {"energy_over_that_on_the_face_eV": {"rev-vdW-DF2": 0.31, "RPBE": 0.32, "BEEF-vdW": 0.37, "r²SCAN+rVV10": 0.34, "range": "0.06 eV, 18% of their mean size", "signs": "agree"}, "in_rev-vdW-DF2": {"depth_Å": 0.63, "height_over_the_clean_face's_outermost_atoms_Å": -1.07, "nearest_neighbours_Å": {"Ti": [1.8], "Al": [1.9, 1.91, 2.15, 2.17], "H": [2.2]}, "nearest_other_guest_Å": 2.2, "bader_charge_e": -0.98, "largest_move_of_a_film_atom_Å": 0.3, "strain_energy_of_the_film_without_its_guests_on_the_structures_mesh_eV": 0.61, "wavenumbers_cm-1": "608 805 1420", "it_and_its_neighbours_Å": "H 0.00 0.00 -1.07; Ti -0.87 1.56 -1.29; Al 1.45 0.33 0.12; Al -0.97 -1.10 0.17; Al -1.03 -0.96 -2.69; Al 1.40 0.33 -2.69; H -1.87 0.50 -0.01; H 0.61 4.30 1.24; H -3.88 1.76 1.13; H 4.52 -1.09 0.39; H 0.29 -0.44 1.27; H -1.01 -4.18 0.40"}}, "deep": {"energy_over_that_on_the_face_eV": {"rev-vdW-DF2": 0.34, "RPBE": 0.36, "BEEF-vdW": 0.41, "r²SCAN+rVV10": 0.33, "range": "0.08 eV, 22% of their mean size", "signs": "agree"}, "in_rev-vdW-DF2": {"depth_Å": 3.25, "height_over_the_clean_face's_outermost_atoms_Å": -3.89, "nearest_neighbours_Å": {"Ti": [1.8], "Al": [1.97, 1.97, 2.08, 2.08]}, "nearest_other_guest_Å": 4.33, "bader_charge_e": -1.07, "largest_move_of_a_film_atom_Å": 0.3, "strain_energy_of_the_film_without_its_guests_on_the_structures_mesh_eV": 0.64, "wavenumbers_cm-1": "587 594 1448", "it_and_its_neighbours_Å": "H 0.00 0.00 -3.89; Ti -0.84 1.59 -4.00; Al -1.06 -1.02 -2.59; Al 1.44 0.30 -2.59; Al -1.05 -1.00 -5.39; Al 1.42 0.30 -5.39; H 0.59 1.73 0.03; H -2.16 -1.87 1.27; H -1.58 2.98 1.13; H -1.77 0.48 0.03; H 2.76 0.74 1.27; H 1.51 -2.85 0.39"}}}, "barriers": {"rates": "By transition-state theory for one atom, at kT/h over the highest in free energy of the top and the two states, with no tunnelling or count of equivalent paths. Only that atom vibrates, harmonically and as in rev-vdW-DF2, with modes under 50 cm⁻¹ raised to that. At a top it has the two modes across its own motion.", "°C": [200, 300, 400], "from the face to the shallow state": {"route": "PET-MAD's route has 1 saddle. DFT tried the tops of 2 routes.", "inward": {"barrier_eV": {"rev-vdW-DF2": 0.42, "RPBE": 0.46, "BEEF-vdW": 0.48, "r²SCAN+rVV10": 0.47, "range": "0.06 eV, 13% of their mean size"}, "rev-vdW-DF2_zero_point_change_to_the_top_eV": 0.01, "rev-vdW-DF2_prefactor_at_300_°C_per_s": "8.2e+12", "log10_rate_constant_per_s": {"rev-vdW-DF2": [8.3, 9.1, 9.7], "RPBE": [7.9, 8.8, 9.4], "BEEF-vdW": [7.6, 8.6, 9.3], "r²SCAN+rVV10": [7.8, 8.7, 9.3], "range": [0.7, 0.5, 0.4]}}, "outward": {"barrier_eV": {"rev-vdW-DF2": 0.11, "RPBE": 0.14, "BEEF-vdW": 0.11, "r²SCAN+rVV10": 0.13, "range": "0.03 eV, 24% of their mean size"}, "rev-vdW-DF2_zero_point_change_to_the_top_eV": 0.0, "rev-vdW-DF2_prefactor_at_300_°C_per_s": "9.0e+12", "log10_rate_constant_per_s": {"rev-vdW-DF2": [11.8, 12.0, 12.2], "RPBE": [11.4, 11.7, 11.9], "BEEF-vdW": [11.7, 12.0, 12.2], "r²SCAN+rVV10": [11.6, 11.8, 12.0], "range": [0.4, 0.3, 0.3]}}, "top_in_rev-vdW-DF2": {"depth_Å": -0.11, "height_over_the_clean_face's_outermost_atoms_Å": -0.43, "nearest_neighbours_Å": {"Al": [1.72, 1.88], "Ti": [1.75], "H": [2.1, 2.13]}, "nearest_other_guest_Å": 2.1, "bader_charge_e": -0.86, "largest_move_of_a_film_atom_Å": 0.47, "strain_energy_of_the_film_without_its_guests_on_the_structures_mesh_eV": 0.89, "wavenumbers_cm-1": "871 1905", "it_and_its_neighbours_Å": "H 0.00 0.00 -0.43; Al 1.52 -0.32 0.31; Ti -1.02 1.15 -1.27; Al -1.01 -1.48 0.15; H -2.06 0.09 -0.03; H 0.26 -1.05 1.40; H 0.51 4.06 1.26; H -4.06 1.33 1.08; H -4.33 -1.21 0.05; H -1.02 -4.50 0.40"}, "minima_on_its_two_sides_in_rev-vdW-DF2": {"outer": {"is": "on the face", "depth_Å": -0.69, "eV_against_the_top_on_the_structures_mesh": -0.42}, "inner": {"is": "shallow", "depth_Å": 0.58, "eV_against_the_top_on_the_structures_mesh": -0.11}}}, "from the shallow state to the deep state": {"route": "PET-MAD's route has 6 saddles, of which DFT tried the highest 4.", "inward": {"no_single_barrier_or_rate": "In rev-vdW-DF2 on the structures' mesh, the route passes a minimum 0.21 eV under this state, at a depth of -0.6 Å, from which it has to climb 1.18 eV. That minimum would hold the atom, and the top's height wouldn't give the time that this way takes.", "top_over_this_state_eV": {"rev-vdW-DF2": 0.98, "RPBE": 0.96, "BEEF-vdW": 0.98, "r²SCAN+rVV10": 1.06, "range": "0.10 eV, 10% of their mean size"}}, "outward": {"barrier_eV": {"rev-vdW-DF2": 0.95, "RPBE": 0.92, "BEEF-vdW": 0.94, "r²SCAN+rVV10": 1.07, "range": "0.15 eV, 15% of their mean size"}, "rev-vdW-DF2_zero_point_change_to_the_top_eV": -0.01, "rev-vdW-DF2_prefactor_at_300_°C_per_s": "8.3e+12", "log10_rate_constant_per_s": {"rev-vdW-DF2": [2.8, 4.6, 5.9], "RPBE": [3.2, 4.9, 6.1], "BEEF-vdW": [3.0, 4.8, 6.0], "r²SCAN+rVV10": [1.6, 3.6, 5.0], "range": [1.6, 1.3, 1.1]}}, "top_in_rev-vdW-DF2": {"depth_Å": 3.56, "height_over_the_clean_face's_outermost_atoms_Å": -3.92, "nearest_neighbours_Å": {"Al": [1.69, 1.7, 2.13]}, "nearest_other_guest_Å": 4.88, "bader_charge_e": -0.98, "largest_move_of_a_film_atom_Å": 0.33, "strain_energy_of_the_film_without_its_guests_on_the_structures_mesh_eV": 0.74, "wavenumbers_cm-1": "747 1725", "it_and_its_neighbours_Å": "H 0.00 0.00 -3.92; Al -0.60 0.06 -5.51; Al -0.61 0.04 -2.33; Al 1.72 -1.25 -3.94; H 1.80 3.06 0.43; H -1.64 -1.02 1.32; H -1.07 3.95 1.17; H -1.88 1.13 0.44; H 3.37 1.60 1.24; H 2.06 -1.90 0.41"}, "minima_on_its_two_sides_in_rev-vdW-DF2": {"outer": {"is": "deep", "depth_Å": 3.41, "eV_against_the_top_on_the_structures_mesh": -0.69}, "inner": {"is": "deep", "depth_Å": 3.24, "eV_against_the_top_on_the_structures_mesh": -0.95}}}}, "run_times": ["rev-vdW-DF2 single points on a crystal at several volumes in VASP (4 atoms): 546 s on 16 vCPUs (AMD EPYC).", "RPBE single points on a crystal at several volumes in VASP (4 atoms): 60 s on 16 vCPUs (AMD EPYC).", "BEEF-vdW single points on a crystal at several volumes in VASP (4 atoms): 553 s on 16 vCPUs (AMD EPYC).", "r²SCAN+rVV10 single points on a crystal at several volumes in VASP (4 atoms): 242 s on 16 vCPUs (AMD EPYC).", "a search with the learned potential PET-MAD, 9 runs (54 to 61 atoms): 24 to 2,625 s each on 16 vCPUs (AMD EPYC, Intel Xeon).", "rev-vdW-DF2 relaxation of a slab in VASP, with the learned potential PET-MAD choosing the steps, 24 runs (54 to 61 atoms): 476 to 2,348 s each on 16 vCPUs (AMD EPYC, Intel Xeon).", "rev-vdW-DF2 single point on a slab in VASP, with Bader's charges by critic2, 10 runs (54 to 61 atoms): 575 to 1,469 s each on 16 vCPUs (AMD EPYC, Intel Xeon).", "RPBE, BEEF-vdW and r²SCAN+rVV10 single points on a slab in VASP, 6 runs (54 to 61 atoms): 2,348 to 3,371 s each on 16 vCPUs (AMD EPYC, Intel Xeon).", "rev-vdW-DF2 test for spin in VASP (54 atoms): 953 s on 16 vCPUs (AMD EPYC).", "rev-vdW-DF2 test for spin, force constants of a guest, and single point without it in VASP, 6 runs (61 atoms): 1,314 to 3,334 s each on 16 vCPUs (AMD EPYC).", "rev-vdW-DF2 search for a saddle in VASP, with the learned potential PET-MAD choosing the steps, 6 runs (61 atoms): 969 to 2,089 s each on 16 vCPUs (AMD EPYC, Intel Xeon).", "rev-vdW-DF2 relaxations from a saddle's two sides in VASP, with the learned potential PET-MAD choosing the steps, 2 runs (61 atoms): 1,730 to 2,054 s each on 16 vCPUs (AMD EPYC, Intel Xeon).", "rev-vdW-DF2 band between two minima in VASP, with the learned potential PET-MAD choosing the steps, 2 runs (61 atoms): 5,047 to 8,910 s each on 32 vCPUs (AMD EPYC, Intel Xeon).", "rev-vdW-DF2 relaxation of a molecule, and its single points in four functionals, in VASP (2 atoms): 132 s on 16 vCPUs (AMD EPYC)."]}